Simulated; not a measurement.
{"property": "migration barrier of a dopant or an impurity", "host": "InGaZnO4", "host_structure": "ordered crystalline", "guest": "S", "defect": "interstitial S", "charge": 0, "unpaired_electrons": 0, "choice_of_charge": "A rough first look in r²SCAN tried the charges +2, 0 and −2. This one was taken as the lowest of those over part of the gap. It needn't be the stable one at a given Fermi level.", "definition": "The highest point of the lowest path that was found on which the guest can travel without end in at least one direction, counted from the defect's lowest form (a form is a relaxed local minimum), at a fixed charge and spin. As for diffusion in equilibrium, the path needn't pass through that form, though a guest that starts there has to get out of it first. The guest may take a host atom's site while that atom stays beside it (within 3.3 Å for the lowest form, unless the path has a lower one, and about 4.6 Å on the way, or 0.3 Å more in the larger cell). It leaves out the energy to form the defect, and any trapping at others.", "method": "Plane-wave PAW DFT in our DFT code, on the host's r²SCAN lattice, with the supercell fixed and all atoms free. Forms were relaxed from many starts and joined by climbing-image elastic bands, in r²SCAN at 420 eV, in 84 sites with one mean-value k-point. The search then went on from its low forms and hops in 252 sites with one mean-value k-point. In all it took 153 relaxations and 129 bands in r²SCAN. r²SCAN's barrier is from single points on the deciding structures, at 520 eV with 2×2×2 k-points. HSE06's adds to each of those the change from r²SCAN to HSE06 in the 84-site cell, where both relaxed the forms and the bands. HSE06 had no search of its own. The barrier has no spin polarisation. Single points at 420 eV, with the searches' k-points, then tested the lowest form and the highest saddle against r²SCAN's triplet and, if that lay under 2.5 eV above, against a start with opposite spins. Warnings about magnetism can come from those. There is no zero-point, thermal, spin–orbit or added dispersion term.", "known_errors": "Against measured barriers of interstitials, r²SCAN missed 13 in covalent semiconductors, mostly silicon, by 0.11 eV on average (at worst 0.75 too low); 5 of H, Li and He in TiO₂, SnO₂ and In₂O₃ by 0.42 eV on average (at worst 1.15 too low); and 10 loosely measured ones, most in nitrides, by 0.43 eV on average (at worst 1.15 too low). HSE06 did about as well. None was of a halogen or in HfO₂, ZrO₂ or Al₂O₃, and a measured barrier can include trapping or be along a harder direction. The search can miss a lower form or path. A second one, with other random starts and twice the effort, moved 3 of 97 barriers by over 0.1 eV. VASP, on the same structures, came within 0.02 eV of 18 r²SCAN barriers of closed-shell defects in hosts with a gap, on average, and 0.11 at worst.", "migration_barrier_eV": {"r2SCAN": 0.59, "HSE06": 0.57}, "r2SCAN_barrier_is_for_travel": "along [0 1 0]", "directions": {"about": "These are r²SCAN's as relaxed, and those by extent count from form A. Directions and planes are in the conventional cell, and stand for their equivalents, which together may span more dimensions than one path does. All but the lowest had a lighter search, and so are upper bounds.", "r2SCAN_barriers_by_extent_of_travel_eV": {"along [0 1 0]": 0.59, "within the (0 0 1) plane": 0.99, "in all three dimensions": 2.42}}, "path": {"about": "Structures and energies here are r²SCAN's as relaxed, before the final single points, and energies count from form A. A letter stands for all of a form's copies by symmetry, and a hop may be taken either way. Up to five of the lowest forms are listed, with those on the path. Other atoms than those named may lie well off their sites.", "forms": {"A": {"r2SCAN_energy_eV": 0.0, "is": "S between the sites. Nearest to the guest are 2 O at 1.92 to 1.93 Å and 2 Zn at 2.17 Å."}, "B": {"r2SCAN_energy_eV": 0.25, "is": "S between the sites. Nearest to the guest are 1 O at 1.70 Å."}, "C": {"r2SCAN_energy_eV": 0.26, "is": "S 0.8 Å from a site of O, with a displaced O atom 1.6 Å from it. Nearest to the guest are 1 O at 1.63 Å."}, "D": {"r2SCAN_energy_eV": 0.32, "is": "S 0.8 Å from a site of O, with a displaced O atom 1.6 Å from it. Nearest to the guest are 1 O at 1.63 Å."}, "E": {"r2SCAN_energy_eV": 0.32, "is": "S between the sites. Nearest to the guest are 1 O at 1.72 Å and 1 Ga at 2.13 Å."}, "F": {"r2SCAN_energy_eV": 0.33, "is": "S 0.8 Å from a site of O, with a displaced O atom 1.6 Å from it. Nearest to the guest are 1 O at 1.64 Å."}, "G": {"r2SCAN_energy_eV": 0.35, "is": "S 0.8 Å from a site of O, with a displaced O atom 1.6 Å from it. Nearest to the guest are 1 O at 1.63 Å."}}, "hops": [{"hop": 1, "between": ["A", "F"], "largest_moves": "O by 1.2 Å and S by 1.2 Å", "r2SCAN_energies_along_it_eV": [0.0, 0.17, 0.44, 0.59, 0.51, 0.41, 0.33], "is_the_highest": true}, {"hop": 2, "between": ["F", "G"], "largest_moves": "S by 1.9 Å", "r2SCAN_energies_along_it_eV": [0.33, 0.43, 0.4, 0.51, 0.4, 0.37, 0.35]}], "a_sequence_of_hops_that_repeats": [1, 2, 2, 1], "at_the_highest_saddle": "Nearest to the guest are 1 O at 1.65 Å."}, "r2SCAN_as_relaxed_by_sites_in_the_supercell_eV": {"84": 0.48, "252": 0.59, "84, for the larger cell's form and saddle": 0.48}, "structures": {"about": "The cells are the host's r²SCAN ones. The atoms are those within 4.5 Å of the guest, in Å from it, as r²SCAN relaxed them. The saddle needn't lie beside the lowest form.", "space_group": "P2/m (10)", "conventional_cell_ang": [[5.758, 0.0, 0.0], [0.0, 3.296, 0.0], [-2.003, 0.0, 8.598]], "supercell_ang": [[7.76, 9.887, -8.598], [7.76, -9.887, -8.598], [-9.513, 9.887, -8.598]], "lowest_form": ["S 0.00 0.00 0.00", "O 1.48 0.00 -1.23", "O -1.48 0.00 1.23", "Zn -1.50 0.00 -1.57", "Zn 1.49 0.00 1.58", "O 2.17 -1.72 0.94", "O 2.17 1.72 0.94", "O -2.18 -1.72 -0.93", "O -2.18 1.72 -0.93", "Ga 2.12 -1.73 -1.24", "Ga 2.12 1.73 -1.24", "Ga -2.13 -1.73 1.25", "Ga -2.13 1.73 1.25", "O -0.94 0.00 -3.36", "O 0.93 0.00 3.37", "O 1.06 -3.27 -1.01", "O 1.06 3.27 -1.01", "O -1.06 -3.27 1.01", "O -1.06 3.27 1.01", "Zn -0.95 -3.22 -1.28", "Zn 0.94 -3.22 1.29", "Zn -0.95 3.22 -1.28", "Zn 0.94 3.22 1.29", "O 2.01 -1.71 -3.19", "O 2.01 1.71 -3.19", "O -2.01 -1.71 3.20", "O -2.01 1.71 3.20", "In 1.04 0.00 -4.22", "In -1.04 0.00 4.23", "O 3.96 1.69 -0.95", "O 3.96 -1.69 -0.95", "O -3.96 -1.69 0.95", "O -3.96 1.69 0.95"], "highest_saddle": ["S 0.00 0.00 0.00", "O -1.16 0.67 0.97", "Zn 1.99 0.48 0.82", "Zn -0.43 0.50 -2.16", "Ga -1.48 -1.53 0.77", "O 1.75 0.46 -1.95", "O -1.46 -1.24 -2.18", "O 2.66 -1.23 0.23", "Ga -1.60 2.42 0.63", "O -1.44 2.15 -1.56", "O -0.48 -3.01 0.28", "O 1.48 0.51 2.67", "O -1.40 -1.31 2.60", "Zn 1.51 -2.80 0.60", "O 2.61 2.17 0.21", "O -3.17 -1.26 0.15", "Ga 2.59 -1.19 -2.00", "Zn -0.39 -2.86 -2.03", "In -0.48 0.53 3.54", "O 1.60 -2.78 -1.71", "O -1.49 2.36 2.58", "Ga 2.57 2.12 -1.98", "O -0.47 3.85 0.34", "Ga -3.27 -1.21 -2.02", "O -3.39 2.23 0.22", "O 1.44 -2.79 2.60", "Zn 1.51 3.76 0.62", "O -0.31 0.55 -4.06", "Zn -4.18 0.45 0.59", "Zn -0.38 3.76 -2.02", "Ga -3.27 2.14 -1.95", "O 1.60 3.74 -1.74", "O -4.14 0.46 -1.70"]}, "warnings_in_any_run_including_those_set_aside": {"cutoff_below_recommended": "The cutoff of 420 eV is below the recommended 500 eV.", "neb_end_point": "The last end point is at least 0.020 eV higher than another geometry on the same side of the energy maximum, so the barrier from this end point is underestimated.", "lost_moment": "An atom or the cell lost its initial magnetic moment."}, "run_times": ["a first look at one charge, with several r²SCAN relaxations side by side, in our DFT code (85 atoms): 387 s on 16 vCPUs (AMD EPYC).", "a stretch of the search, which is many r²SCAN relaxations and elastic bands, in our DFT code, 5 runs (85 to 253 atoms): 2,205 to 6,575 s each on 16 vCPUs (AMD EPYC).", "r²SCAN single point, in our DFT code, 2 runs (85 atoms): 20 to 39 s each on 16 vCPUs (AMD EPYC).", "r²SCAN single point, at the higher cutoff and on the finer mesh, in our DFT code, 5 runs (253 atoms): 285 to 412 s each on 16 vCPUs (AMD EPYC).", "relaxations in r²SCAN and then in HSE06, in our DFT code (85 atoms): 83 s on 16 vCPUs (AMD EPYC).", "elastic bands in r²SCAN and then in HSE06, with their ends' relaxations, in our DFT code, 4 runs (85 atoms): 375 to 568 s each on 16 vCPUs (AMD EPYC).", "HSE06 single point, in our DFT code (85 atoms): 56 s on 16 vCPUs (AMD EPYC).", "r²SCAN single points that test a closed shell against spin-polarised states, in our DFT code (253 atoms): 810 s on 16 vCPUs (AMD EPYC).", "r²SCAN and HSE06 single points that test a closed shell against spin-polarised states, in our DFT code, 2 runs (85 atoms): 213 to 239 s each on 16 vCPUs (AMD EPYC)."]}